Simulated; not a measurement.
{"formula": "La8NiSn2", "space_group": "C2/m", "property": "plasma frequency and Fermi velocity", "method": {"name": "r²SCAN", "program": "The DFT code and BoltzTraP2 26.3.1", "known_error": "In our tests on 28 metals, its plasma frequencies missed the measured ones by 13% in the median and were mostly too high, most of all in the magnets Fe and FeSn, at 1.7 and 2.6 times the measured."}, "notes": ["BoltzTraP2 interpolated the bands from 4016 irreducible k-points. The sums over the Fermi surface are at 300 K, without spin–orbit coupling. The plasma frequency is Drude's, unscreened. All electrons are taken to have one mean free path λ, which isn't calculated. Correlations that make electrons heavier are left out."], "structure": {"cell": {"a": 19.137, "b": 5.546, "c": 6.842, "beta": 108.97}, "sites": [["La", "4i", 0.0853, 0, 0.7647], ["La", "4i", 0.1473, 0, 0.3439], ["La", "4i", 0.2796, 0, 0.8363], ["La", "4i", 0.4961, 0, 0.7777], ["Ni", "2a", 0, 0, 0], ["Sn", "4i", 0.3327, 0, 0.3616]], "relaxed_in": "r²SCAN", "starting_structure": "a calculated one from the Alexandria database"}, "values": {"plasma_frequency_eV": 1.93, "rms_fermi_velocity_1e5_m_per_s": 2.37, "resistivity_times_mean_free_path_1e-16_ohm_m2": 34.0, "lowest_plasma_frequency_eV": 1.48, "highest_plasma_frequency_eV": 2.28, "resistivity_times_mean_free_path_along_best_axis_1e-16_ohm_m2": 26.0, "resistivity_times_mean_free_path_along_worst_axis_1e-16_ohm_m2": 51.5}, "ground_state": {"method": "r²SCAN", "program": "dft", "energy_above_hull_meV_per_atom": 34, "magnetic_order": "none"}, "notes_on_the_results": {"notes": ["The plasma frequency is 2.28 eV at 18° from [10−1], 1.95 at 34° from [101] and 1.48 along b, with a root mean square of 1.93. On their own k-mesh, these sums have 0.79 states per eV and atom at the Fermi level.", "The resistivity times λ is 26.0 × 10⁻¹⁶ Ω m² at 21° from [10−1], 33.1 at 32° from [101] and 51.5 along b, with a harmonic mean of 34.0."]}, "run_times": {"this_property": ["r²SCAN single point with band energies, 11 runs (11 atoms, 144 k-points): from 19 s (bands at 70 k-points) to 92 s (bands at 1,352 k-points) on 16 vCPUs (AMD EPYC), summing to 11 min.", "BoltzTraP2, band interpolation and Boltzmann transport, 4 runs (11 atoms, 9 bands): from 3 s (70 irreducible k-points) to 9 s (1,352 irreducible k-points) on 4 vCPUs (AMD EPYC), summing to 19 s.", "BoltzTraP2, band interpolation and Boltzmann transport (11 atoms, 9 bands, 4,016 irreducible k-points): 48 s on 32 vCPUs (AMD EPYC).", "Together these used 3.4 vCPU-hours."]}}